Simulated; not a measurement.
{"formula": "Cu2WO4", "space_group": "P-1", "property": "point defect", "of": {"defect": "Ta on W's site", "site": ["W", "2i", 0.4913, 0.072, 0.8201]}, "method": {"name": "DD-RSH-CAM supercell at one k-point, with the atoms held where r²SCAN left them after a search in PBEsol, and corrected for its size", "program": "VASP 6.6.1, with our DFT code for the band gap and the permittivities, and pydefect 0.10.1 for the correction", "known_error": "Four deep acceptors' levels were 0.4 to 1.2 eV deeper than measured."}, "notes": ["Where Ta has a partly filled d or f shell, its levels are less sure, since its structures and spins are r²SCAN's, and a hybrid too can misplace such a shell.", "Only the nearest neighbours are listed, so longer bonds may be left out.", "The remaining notes are on the crystal's structure and ground state.", "r²SCAN binds monovalent Cu in oxides too weakly against divalent Cu and the metal, by about 0.1 eV for each Cu atom in our test against measurement. So it makes Cu₂O unstable against CuO and Cu, though the real one is stable.", "r²SCAN puts Cu's and Ag's filled d levels too high, so such a compound's gap is typically 0.8 to 1.5 eV too narrow, and can close."], "caution": "Some of these results are doubtful; see the notes after them.", "structure": {"cell": {"a": 5.861, "b": 7.89, "c": 8.142, "alpha": 110.19, "beta": 95.1, "gamma": 93}, "sites": [["Cu", "1a", 0, 0, 0], ["Cu", "1b", 0, 0, 0.5], ["Cu", "2i", 0.1283, 0.3617, 0.0481], ["Cu", "2i", 0.143, 0.2423, 0.3368], ["Cu", "2i", 0.2193, 0.7041, 0.4013], ["W", "2i", 0.3475, 0.638, 0.7747], ["W", "2i", 0.4913, 0.072, 0.8201], ["O", "2i", 0.1341, 0.6645, 0.6025], ["O", "2i", 0.1389, 0.5415, 0.8754], ["O", "2i", 0.2493, 0.0652, 0.6696], ["O", "2i", 0.2801, 0.8215, 0.2472], ["O", "2i", 0.2921, 0.9226, 0.9488], ["O", "2i", 0.4196, 0.2871, 0.0086], ["O", "2i", 0.4342, 0.1735, 0.2867], ["O", "2i", 0.489, 0.4536, 0.658]], "relaxed_in": "r²SCAN", "starting_structure": "a calculated one from the Materials Project"}, "values": {"host_band_gap_eV": 3.24, "stable_charges": [0, -1], "further_charges_may_be_stable": true, "transition_levels": [{"charges": "0/-1", "above_valence_band_eV": 2.21, "below_conduction_band_eV": 1.03}]}, "ground_state": {"method": "r²SCAN", "program": "our DFT code", "energy_above_hull_meV_per_atom": 54, "magnetic_order": "none"}, "notes_on_the_results": {"notes": ["Charges from +1 to −1 were calculated, in a supercell of 84 atoms whose images lie 10.1 Å apart. There, at one mean-value k-point, away from Γ, VASP relaxed seven defect structures with PBEsol, and then, with r²SCAN, the best at each charge that the defect held. A relaxation stops, often at its first step in the second functional, once it is predicted to gain under 4 meV more in the first or 8 meV in the second, and that gain is counted. One that runs out of steps may have up to 50 meV left. The size correction (after Kumagai and Oba) uses a static permittivity of 10.8 to 12.5 by axis. Of two sites it is on the one that is lowest at a charge of −1, by 0.05 eV in PBEsol. Its other charges were started only there, and on another site its levels may differ.", "VASP then ran DD-RSH-CAM on two of the defect's structures and on the perfect cell, with the atoms held. Those are the states that were stable in r²SCAN or might become so, and the hybrid hasn't tested any other charge. The valence-band top is the perfect cell's highest level, moved by r²SCAN's step from its k-point to the true top, and the gap of 3.2 eV is DD-RSH-CAM's by our DFT code. These values leave out spin–orbit coupling, which narrows the ground state's gap by 0.05 eV. DD-RSH-CAM's share of exact exchange falls from 100% at short range to 16% at long range, which is the inverse of the crystal's electronic permittivity, and is half way between at 0.4 Å. Where a band edge is made of d levels whose shell isn't full, DD-RSH-CAM's gap can be far too wide: by 1 to 3 eV in the monoxides from MnO to NiO (Liu et al., 2020, J. Phys.: Condens. Matter 32, 015502). In our tests it is 0.7 eV too wide in TiO₂, whose shell is empty, and in LiCoO₂, whose cobalt has no moment, it is 6.5 eV where HSE06 gives 4.2. In our tests DD-RSH-CAM gives Cu₂O its measured gap, but makes those of CuCl, CuBr and CuI 0.5 to 0.8 eV too wide.", "As the Fermi level rises through the gap, the defect's charge goes from 0 to −1. (0/−1) lies 2.21 eV above the valence-band top and 1.03 eV below the conduction-band bottom. No positive state was found to be stable in the gap (but no starting structure put a second hole into the first one's distortion).", "Counting from the valence-band top, the study from r²SCAN's energies, in HSE06's gap of 2.3 eV, has (0/−1) at 0.54 eV. That puts (0/−1) 1.79 eV below HSE06's conduction-band bottom. That study's energy at a charge of 0 isn't plain r²SCAN's, whose self-interaction tends to spread a carrier. The trapped hole's energy is taken from its orbital, as calculated in the same structure without that carrier.", "At a charge of −1, it has 5 O at 1.83 to 2.23 Å, where W had 5 O at 1.77 to 2.16 Å. At a charge of 0, with one unpaired electron and 74% of the atoms' spin on one Cu, it has 5 O at 1.82 to 2.22 Å, where W had 5 O at 1.77 to 2.19 Å.", "At a charge of 0, DD-RSH-CAM leaves a force of 1.7 eV/Å, net of any in the perfect cell, on an atom, so that state might gain up to some tenths of an eV by relaxing. With self-interaction taken out, the study in r²SCAN traps a hole 0.54 eV from the valence-band top, at a charge of 0. Methods can differ by half an eV or more on such a carrier, even on one structure.", "The remaining notes are on the crystal's structure and ground state.", "Learned potentials relaxed some other structures of this formula and put them higher, and DFT didn't calculate them, so one may still be lower."]}, "run_times": {"this_property": ["Our DFT code, r²SCAN DFPT permittivity and Born charges with their ground state (28 atoms, 72 k-points, further k-points of its own for the field's response): 86 s on 16 vCPUs (AMD EPYC).", "Our DFT code, RPA@r²SCAN dielectric matrix at one q-point with its ground state (28 atoms, 2 k-points, 1,463 empty bands, 150 eV screening cutoff): 52 s on 16 vCPUs (AMD EPYC).", "Our DFT code, DD-RSH-CAM single point (28 atoms, 48 k-points): 5.3 min on 32 vCPUs (AMD EPYC).", "Our DFT code, DD-RSH-CAM's screened stand-in single point with band energies (28 atoms, 48 k-points, bands at 4 k-points): 6.0 min on 32 vCPUs (AMD EPYC).", "Our DFT code, r²SCAN single point (28 atoms, 36 k-points): 11 s on 16 vCPUs (AMD EPYC).", "Our DFT code, HSE06 single point with band energies (28 atoms, 48 k-points, bands at 4 k-points): 4.4 min on 32 vCPUs (AMD EPYC).", "Our DFT code, r²SCAN single point with band energies (28 atoms, 60 k-points, bands at 4 k-points): 11 s on 16 vCPUs (AMD EPYC).", "Our DFT code, r²SCAN DFPT Γ-point phonons, permittivity and Born charges with their ground state (28 atoms, 72 k-points, further k-points of its own for the field's response): 3.0 min on 16 vCPUs (AMD EPYC).", "pydefect, finite-size charge corrections, 15 runs: 2 to 5 s each on 4 vCPUs, summing to 45 s.", "Its runs, timed or not, include those on the perfect crystal, and the semilocal search for the defect's structures."]}}